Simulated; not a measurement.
{"material": "amorphous SiO₂/largely crystalline HfO₂ with an oxide layer of Nd", "family": "dipole layers between amorphous silica and largely crystalline hafnia", "design": {"dopant": "Nd", "codopant": null, "share": 50}, "added_cations_1e14_per_cm2": {"Nd": 7.26}, "method": "Learned potentials made this structure. NEP89 quenched the two films, and PET-MAD relaxed them, and then, with every mass set to 25 u, melted the middle of the stack at 5000 K, held it at 3200 K for 4.5 ps, cooled it to 1400 K in 9 ps and then to 100 K, and relaxed it. r²SCAN in our DFT code at 500 eV (PAW, Γ point, dipole correction) then relaxed it for up to 12 steps, towards 0.12 eV/Å. Atoms tagged 0 stayed where the potentials put them, and those tagged 2 moved as one body. The undoped stacks' and crystalline oxides' values were calculated beforehand in our DFT code, with the same PAW files. A threshold shift is the vacuum step of a blank, which is the same stack with a layer of HfO₂, less this stack's. The learned potential is poor for open 4f shells, so it melted La in place of Nd, and only the DFT relaxation tells the two apart. There Nd is trivalent, with its 4f electrons held in the core, so their levels are left out of the gap.", "check_against_measurements": "This method missed its check: for six elements, differences between mean shifts were 0.32 V off, where 0.25 was allowed and predicting no change gives 0.44. That supports a large change's direction, and not its size. The other quantities are unchecked. No measured shift was compared for Nd.", "limits": "There is no silicon channel, gate metal or fixed charge, and the layer was put at the interface by hand. The potentials have no explicit long-range electrostatics. PET-MAD's energies favour large dipoles more than r²SCAN's do, so it probably exaggerates differences between layers. The slab's free faces can set its gap. The melt's height is fixed by an assumed volume for each oxide, which the added thickness mostly repeats.", "note": "This is one small glass. Its step scatters from glass to glass by 0.6 to 1.2 V, depending on the layer, so only the mean of many is a prediction. A state's shares are as our DFT code divides it among the atoms, and another division would give other shares.", "caution": "Some of these results are doubtful; see the notes after them.", "zero_of_the_shifts": "The blank only adds HfO₂ to HfO₂, which should shift nothing, yet its vacuum step lies 0.26 ± 0.05 V from that of the stack with no layer, for an unknown cause. So the zero of these shifts is unsure by about that much, and those from the blank were mostly more negative than the measured ones.", "threshold_shift_of_all_cells_V": {"mean": -0.508, "standard_error": 0.069, "cells": 127, "mean_from_the_stack_with_no_layer": -0.242}, "r2SCAN": {"vacuum_step_hafnia_less_silica_eV": -1.582, "slab_gap_eV": 3.814, "highest_filled_state_shares": {"O": 0.95, "Si": 0.0, "Hf": 0.04, "Nd": 0.0}, "lowest_empty_state_shares": {"O": 0.39, "Si": 0.0, "Hf": 0.61, "Nd": 0.0}, "threshold_shift_V": 0.057, "largest_force_left_eV_per_angstrom": 0.075, "dopants": {"Nd": {"effective_coordination_number": 5.42, "oxygen_bond_angstrom": 2.408, "share_of_its_oxygens_on_Si": 0.55, "share_of_its_oxygens_on_Hf": 0.52}}, "Si_O_Si_bridges": 40, "oxygens_on_one_Si": 16, "O_O_bonds": 0}, "structure_from_the_learned_potentials": {"cell_angstrom": [10.5, 10.5, 29.0], "elements": "O Si Si O O O Si O O O O Si O Si Si O Si Si O O O Si Si O O O O O O O O O Si O O O Si Si O O O Si O O O O Si O Si O Si O O O O Si O O Si Si O O Si Si O O Si O Si O O O Hf O O Hf O O Hf O O O Hf Hf Hf O O Hf O O Hf O O Hf O O O Hf O O O O O O Hf Hf O O O O O O O O O O O Hf Hf O O O O O O Hf Hf O O Hf O O Hf Hf Hf O O O O Hf O Hf Hf Hf O Nd O O O O O O Nd Nd O Nd Nd O O Nd O Nd O Nd", "tags": "11011110011110101111101110110111100101000000001100000110011111001001000012212211222112212211122211111112211121121222122111212212221122222111122111111111111111111111", "positions_angstrom": [[9.446, 9.197, 10.394], [1.587, 7.991, 9.166], [0.545, 3.571, 8.61], [8.999, 0.646, 12.567], [10.444, 4.57, 9.765], [0.03, 2.593, 11.793], [5.09, 2.667, 13.245], [4.433, 6.752, 5.023], [5.133, 9.379, 5.519], [5.816, 6.161, 13.193], [4.823, 5.448, 9.277], [9.958, 6.066, 10.243], [6.408, 5.5, 15.552], [8.955, 9.348, 6.66], [7.632, 0.047, 16.558], [5.259, 4.156, 5.079], [1.846, 9.683, 11.838], [7.183, 5.847, 14.07], [4.862, 10.195, 10.412], [5.991, 9.393, 12.788], [4.025, 3.687, 13.883], [8.358, 6.497, 7.913], [4.782, 10.182, 12.069], [6.147, 1.785, 9.814], [1.311, 2.409, 9.428], [4.256, 7.725, 7.46], [8.535, 6.404, 9.52], [9.964, 6.421, 11.8], [6.817, 6.023, 7.837], [5.492, 3.435, 11.812], [2.388, 6.058, 13.796], [7.823, 7.364, 14.293], [5.87, 0.28, 9.269], [9.848, 2.943, 7.636], [9.446, 10.3, 7.874], [4.343, 3.109, 16.633], [4.066, 5.213, 5.457], [1.515, 2.329, 11.073], [5.896, 3.523, 7.489], [5.955, 1.586, 5.564], [10.474, 4.151, 5.346], [6.244, 3.152, 5.943], [1.408, 8.662, 7.696], [2.59, 8.597, 5.456], [10.284, 9.016, 5.734], [8.441, 7.936, 7.233], [6.642, 2.984, 10.762], [9.136, 1.263, 9.892], [6.064, 0.06, 6.177], [7.864, 3.404, 5.757], [1.165, 8.214, 6.163], [2.559, 4.74, 5.009], [1.379, 4.453, 7.512], [7.252, 9.961, 9.34], [2.524, 3.472, 11.497], [1.242, 4.994, 5.961], [0.971, 6.608, 5.992], [2.749, 6.812, 9.278], [9.21, 1.735, 11.411], [8.863, 10.244, 9.372], [8.531, 0.24, 18.005], [6.995, 4.193, 9.782], [9.262, 3.897, 6.421], [3.867, 6.323, 8.25], [1.887, 9.016, 10.343], [5.434, 0.229, 7.677], [4.122, 8.143, 5.862], [0.32, 7.078, 9.339], [6.134, 4.733, 8.55], [9.126, 5.378, 7.063], [7.634, 10.082, 6.02], [3.843, 5.244, 7.056], [3.584, 2.254, 18.297], [5.586, 7.616, 22.174], [5.584, 10.339, 21.98], [10.378, 3.531, 17.083], [9.085, 7.616, 22.172], [7.337, 5.13, 23.935], [0.397, 7.028, 18.176], [6.388, 2.635, 14.224], [9.088, 10.339, 21.981], [0.334, 2.689, 23.985], [9.085, 3.837, 23.562], [9.199, 4.548, 19.99], [7.386, 2.199, 18.757], [3.834, 5.13, 23.936], [9.083, 2.365, 22.172], [3.662, 7.322, 18.445], [3.834, 7.938, 23.987], [7.335, 2.688, 23.991], [8.866, 9.877, 19.893], [9.26, 2.866, 18.682], [8.402, 4.857, 13.757], [9.086, 9.086, 23.564], [0.336, 7.938, 23.987], [0.336, 10.38, 23.938], [7.011, 8.932, 19.598], [2.033, 4.714, 19.886], [5.465, 1.23, 18.584], [8.77, 10.436, 15.411], [7.331, 3.551, 20.314], [6.389, 3.879, 18.114], [0.426, 6.253, 20.248], [0.334, 5.13, 23.936], [2.086, 3.836, 23.562], [6.342, 3.545, 16.125], [7.428, 6.116, 20.215], [1.766, 8.518, 18.6], [7.335, 10.379, 23.938], [3.75, 6.205, 20.321], [0.258, 0.169, 20.007], [9.087, 5.09, 21.978], [3.911, 3.696, 19.694], [2.086, 10.339, 21.981], [5.586, 5.09, 21.979], [5.586, 2.365, 22.175], [6.675, 9.235, 16.574], [5.586, 3.836, 23.562], [7.335, 6.501, 22.462], [0.14, 1.895, 16.003], [6.978, 1.538, 16.579], [9.518, 5.464, 18.124], [2.086, 2.364, 22.173], [9.482, 8.334, 18.798], [3.835, 2.689, 23.988], [3.835, 1.25, 22.464], [5.692, 4.907, 19.86], [7.336, 7.938, 23.989], [2.084, 5.09, 21.979], [2.086, 9.086, 23.563], [3.377, 9.41, 12.464], [8.446, 3.614, 16.188], [0.334, 6.5, 22.461], [5.586, 9.086, 23.564], [0.334, 1.25, 22.462], [2.085, 7.616, 22.171], [3.835, 10.38, 23.939], [3.696, 0.97, 20.35], [2.338, 0.646, 18.046], [2.199, 10.134, 19.779], [2.176, 5.933, 18.142], [7.334, 1.25, 22.464], [3.835, 6.501, 22.461], [5.534, 10.266, 19.918], [3.904, 7.372, 16.429], [5.416, 8.109, 14.736], [7.408, 0.878, 20.358], [0.181, 7.789, 16.309], [0.436, 3.684, 20.42], [7.941, 2.727, 11.674], [0.718, 9.082, 12.813], [5.429, 6.326, 18.403], [3.004, 5.008, 15.774], [0.061, 6.381, 14.144], [4.063, 8.993, 19.532], [7.475, 7.201, 17.992], [0.295, 10.2, 16.788], [1.825, 0.796, 11.528], [1.805, 3.4, 18.061], [8.791, 8.869, 12.486], [0.678, 4.789, 15.708], [8.886, 2.389, 14.326], [4.686, 1.179, 12.742], [3.696, 5.293, 12.073]]}, "structure_after_r2SCAN": {"cell_angstrom": [10.5, 10.5, 29.0], "elements": "O Si Si O O O Si O O O O Si O Si Si O Si Si O O O Si Si O O O O O O O O O Si O O O Si Si O O O Si O O O O Si O Si O Si O O O O Si O O Si Si O O Si Si O O Si O Si O O O Hf O O Hf O O Hf O O O Hf Hf Hf O O Hf O O Hf O O Hf O O O Hf O O O O O O Hf Hf O O O O O O O O O O O Hf Hf O O O O O O Hf Hf O O Hf O O Hf Hf Hf O O O O Hf O Hf Hf Hf O Nd O O O O O O Nd Nd O Nd Nd O O Nd O Nd O Nd", "tags": "11011110011110101111101110110111100101000000001100000110011111001001000012212211222112212211122211111112211121121222122111212212221122222111122111111111111111111111", "positions_angstrom": [[9.498, 9.116, 10.411], [1.578, 7.957, 9.144], [0.545, 3.571, 8.61], [8.907, 0.586, 12.443], [10.441, 4.534, 9.792], [0.136, 2.412, 11.793], [5.329, 2.464, 13.097], [4.433, 6.752, 5.023], [5.133, 9.379, 5.519], [6.157, 5.826, 13.048], [4.823, 5.437, 9.287], [9.982, 6.063, 10.204], [6.852, 5.239, 15.414], [8.955, 9.348, 6.66], [7.942, -0.404, 16.188], [5.259, 4.156, 5.079], [1.968, 9.669, 11.8], [7.552, 5.576, 13.895], [4.982, 10.14, 10.398], [6.058, 9.126, 12.75], [4.3, 3.504, 13.754], [8.358, 6.497, 7.913], [4.905, 10.0, 12.04], [6.372, 1.701, 9.682], [1.345, 2.401, 9.39], [4.256, 7.725, 7.46], [8.543, 6.389, 9.523], [10.095, 6.477, 11.745], [6.817, 6.023, 7.837], [5.581, 3.211, 11.638], [2.637, 5.823, 13.604], [8.146, 7.099, 14.092], [5.965, 0.201, 9.23], [9.848, 2.943, 7.636], [9.446, 10.3, 7.874], [4.631, 2.757, 16.331], [4.066, 5.213, 5.457], [1.618, 2.273, 11.014], [5.896, 3.523, 7.489], [5.955, 1.586, 5.564], [10.474, 4.151, 5.346], [6.244, 3.152, 5.943], [1.408, 8.662, 7.696], [2.59, 8.597, 5.456], [10.284, 9.016, 5.734], [8.441, 7.936, 7.233], [6.803, 2.912, 10.622], [9.231, 1.174, 9.818], [6.064, 0.06, 6.177], [7.864, 3.404, 5.757], [1.165, 8.214, 6.163], [2.559, 4.74, 5.009], [1.379, 4.453, 7.512], [7.307, 9.829, 9.275], [2.586, 3.44, 11.445], [1.242, 4.994, 5.961], [0.971, 6.608, 5.992], [2.759, 6.801, 9.282], [9.272, 1.654, 11.31], [8.907, 10.138, 9.376], [8.861, -0.222, 17.621], [7.047, 4.203, 9.732], [9.262, 3.897, 6.421], [3.867, 6.323, 8.25], [1.852, 8.958, 10.342], [5.434, 0.229, 7.677], [4.122, 8.143, 5.862], [0.33, 7.001, 9.212], [6.134, 4.733, 8.55], [9.126, 5.378, 7.063], [7.634, 10.082, 6.02], [3.843, 5.244, 7.056], [3.908, 1.798, 17.928], [5.879, 7.074, 21.819], [5.877, 9.797, 21.626], [10.706, 3.066, 16.821], [9.378, 7.073, 21.818], [7.63, 4.587, 23.58], [0.679, 6.574, 17.869], [6.718, 2.462, 13.934], [9.381, 9.796, 21.626], [0.628, 2.146, 23.63], [9.378, 3.294, 23.207], [9.459, 4.058, 19.642], [7.683, 1.724, 18.388], [4.127, 4.588, 23.58], [9.376, 1.823, 21.818], [3.956, 6.844, 18.124], [4.127, 7.396, 23.632], [7.628, 2.146, 23.636], [9.157, 9.41, 19.526], [9.556, 2.375, 18.379], [8.8, 4.601, 13.614], [9.38, 8.543, 23.209], [0.629, 7.395, 23.632], [0.629, 9.838, 23.583], [7.308, 8.459, 19.221], [2.327, 4.222, 19.534], [5.758, 0.746, 18.206], [9.074, 9.888, 15.046], [7.616, 3.044, 19.983], [6.645, 3.408, 17.833], [0.733, 5.775, 19.904], [0.627, 4.588, 23.58], [2.379, 3.293, 23.207], [6.649, 3.228, 15.84], [7.743, 5.614, 19.865], [2.041, 8.06, 18.26], [7.628, 9.836, 23.583], [4.024, 5.708, 19.975], [0.548, -0.288, 19.662], [9.38, 4.547, 21.623], [4.203, 3.206, 19.353], [2.379, 9.796, 21.626], [5.879, 4.548, 21.624], [5.879, 1.822, 21.82], [6.976, 8.78, 16.287], [5.879, 3.294, 23.207], [7.628, 5.958, 22.107], [0.353, 1.457, 15.707], [7.274, 1.08, 16.188], [9.783, 5.024, 17.794], [2.379, 1.822, 21.818], [9.761, 7.862, 18.457], [4.128, 2.146, 23.633], [4.128, 0.707, 22.108], [5.979, 4.424, 19.516], [7.629, 7.395, 23.634], [2.377, 4.547, 21.624], [2.378, 8.543, 23.208], [3.47, 9.284, 12.372], [8.682, 3.202, 16.021], [0.627, 5.958, 22.106], [5.879, 8.544, 23.209], [0.627, 0.707, 22.107], [2.378, 7.074, 21.816], [4.128, 9.837, 23.584], [3.999, 0.48, 19.996], [2.619, 0.198, 17.657], [2.491, 9.688, 19.389], [2.453, 5.469, 17.792], [7.627, 0.708, 22.109], [4.128, 5.958, 22.106], [5.832, 9.788, 19.549], [4.177, 6.872, 16.125], [5.729, 7.713, 14.562], [7.696, 0.394, 19.988], [0.451, 7.337, 15.981], [0.727, 3.214, 20.054], [8.125, 2.777, 11.511], [0.866, 9.19, 12.872], [5.735, 5.885, 18.108], [3.194, 4.616, 15.52], [0.346, 6.049, 13.963], [4.351, 8.537, 19.146], [7.787, 6.712, 17.68], [0.566, 9.75, 16.411], [2.036, 0.764, 11.437], [2.108, 2.945, 17.714], [9.076, 8.808, 12.59], [0.893, 4.274, 15.341], [9.264, 2.255, 14.086], [4.848, 0.973, 12.749], [3.977, 5.087, 11.964]]}, "notes_on_the_results": {"known_limit": "Where our DFT code holds a lanthanide's 4f shell in the core, it uses pslibrary's PAW files with an added f projector. That projector was set by agreement with VASP, so a repeat in VASP isn't wholly independent. "}, "run_times": ["melt and quench of 2 cells with the learned potential PET-MAD, 64 runs (164 atoms): 2,869 to 5,592 s each on 4 vCPUs (AMD EPYC, Intel Xeon).", "r²SCAN relaxation in our DFT code, 127 runs (164 atoms): 146 to 1,504 s each on 16 vCPUs (AMD EPYC, Intel Xeon).", "HSE06 single point in our DFT code, 4 runs (164 atoms): 504 to 680 s each on 16 vCPUs (AMD EPYC, Intel Xeon)."]}